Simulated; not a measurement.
{"formula": "EuRh3Ge7", "space_group": "R-3c", "property": "relaxed structure and formation energy", "method": {"name": "r²SCAN", "program": "dft", "known_error": "On alloys and other crystals with few anions or none in our tests, it missed measured formation enthalpies by 0.05 eV per atom and volumes by 1.5% on average. Its competing phases and elements may have used any of our builds. Put on one zero, their energies agreed within 0.13 meV per atom in nine of ten, but about one magnetic run in fifty ended in another state."}, "notes": ["A learned potential took the relaxation's first steps, and DFT finished it. No distortion of lower symmetry was looked for, except any that an order of spins or orbitals brings, so the crystal may be unstable against one.", "The hull is built from a list of measured and predicted phases of these elements, in the same method. Most of those were relaxed by a learned potential and then loosely by DFT, which in a few left the potential's cell as it was.", "In our tests the cohesive energies of 22 transition metals missed by 0.4 eV per atom on average, and a compound carries its elements' errors in proportion.", "The states at the Fermi level are averaged over about 0.1 eV.", "A label such as Ge1 counts that element's sites, in the structure's order.", "The formation energy is relative to distorted bcc Eu (antiferromagnetic in r²SCAN), fcc Rh and diamond Ge.", "Our list of phases has no other structure of this formula, so none was compared.", "r²SCAN puts Eu's filled 4f levels too high, which narrows the gap of a compound of divalent Eu or closes it, and its volume can be 5% too small. It also binds trivalent Eu too weakly, by about 0.6 eV for each Eu atom beyond its usual error, in our test against measurement.", "r²SCAN can choose the wrong magnetic order in a metal."], "structure": {"cell": {"a": 7.918, "c": 20.688}, "sites": [["Eu", "6b", 0, 0, 0], ["Rh", "18e", 0.3161, 0, 0.25], ["Ge", "6a", 0, 0, 0.25], ["Ge", "36f", 0.0134, 0.2084, 0.1359]], "relaxed_in": "r²SCAN", "before_relaxation": {"source": "a calculated one from the Materials Project", "space_group": "R-3c", "cell": {"a": 7.922, "c": 20.701}, "sites": [["Eu", "6b", 0, 0, 0], ["Rh", "18e", 0.3162, 0, 0.25], ["Ge", "6a", 0, 0, 0.25], ["Ge", "36f", 0.0131, 0.2081, 0.1359]]}}, "values": {"formation_energy_eV_per_atom": -0.485, "energy_above_hull_meV_per_atom": 25, "cohesive_energy_eV_per_atom": 4.64, "band_gap_eV": 0.0, "states_at_fermi_level_per_eV_per_atom": 0.41, "unenhanced_sommerfeld_coefficient_mJ_per_K2_per_mol_of_atoms": 0.96, "density_g_per_cm3": 8.6, "volume_Å3_per_atom": 17.02, "magnetic_order": "antiferromagnetic", "kind_of_order_is_decided_in_this_method": true, "net_moment_μB_per_formula_unit": 0.0, "dimensions_of_bonding": 3, "is_polar": false, "nearest_neighbours_Å": {"Rh–Ge": 2.5, "Eu–Rh": 3.21}, "neighbours": {"Eu": "6 Rh at 3.21 Å and 12 Ge (6 at 3.24 and 6 at 3.29 Å)", "Rh": "7 Ge at 2.50 to 2.62 Å and 2 Eu at 3.21 Å", "Ge1": "3 Rh at 2.50 Å and 6 Ge at 2.85 Å", "Ge2": "3 Rh (1 at 2.53, 1 at 2.58 and 1 at 2.62 Å), 5 Ge (3 at 2.77, 1 at 2.85 and 1 at 2.88 Å) and 2 Eu at 3.24 and 3.29 Å"}, "lowest_mixture_of_other_formulas": [{"formula": "EuRh2Ge2", "space_group": "I4/mmm", "share_of_atoms": 0.455, "formation_energy_eV_per_atom": -0.897, "structure_is_from": "the Materials Project"}, {"formula": "Ge", "share_of_atoms": 0.364}, {"formula": "RhGe", "space_group": "Pnma", "share_of_atoms": 0.182, "formation_energy_eV_per_atom": -0.558, "structure_is_from": "the Materials Project"}], "energy_above_that_mixture_meV_per_atom": 25}, "measured": ["The measured magnetic order is antiferromagnetic, by magnetisation and heat capacity, on a polycrystal, at low temperature (Falmbigl et al., Intermetallics, 2013).", "The measured Néel temperature is 20 K, by magnetisation and heat capacity, on a polycrystal (Falmbigl et al., Intermetallics, 2013).", "A real order can be non-collinear, or repeat over a longer distance than any of the few arrangements that are calculated."], "notes_on_the_results": {"notes": ["The relaxed crystal is itself among the listed phases, one from the Materials Project, and the Materials Project or the COD lists a sample in its space group."]}, "run_times": {"relaxation_and_ground_state": ["The learned potential PET-OMat, first guess at the structure, which DFT may not use (22 atoms): 9 s on 4 vCPUs (AMD EPYC).", "r²SCAN single point (22 atoms, 3×3×3 k-mesh, spin-polarised): 24 s on 4 vCPUs (AMD EPYC).", "r²SCAN single point, 8 runs (spin-polarised): from 11 s (22 atoms, 5×5×5 k-mesh, light settings) to 87 s (44 atoms, 64 k-points, light settings) on 16 vCPUs (AMD EPYC), summing to 5.6 min.", "r²SCAN relaxation (22 atoms, 5×5×5 k-mesh, spin-polarised, 5 steps): 31 s on 16 vCPUs (AMD EPYC).", "r²SCAN single point with band energies (22 atoms, 320 k-points, bands at 132 k-points, spin-polarised): 93 s on 16 vCPUs (AMD EPYC).", "Together these used 2.1 vCPU-hours."]}}